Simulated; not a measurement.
{"formula": "MgCr2O4", "space_group": "Cmcm", "property": "the elastic constants, and the bulk, shear and Young's moduli", "method": {"name": "small strains, starting from the crystal as relaxed in r²SCAN+U (U = 1 eV on Cr)", "program": "our DFT code", "run_in": "r²SCAN+U", "as_run": ["Our DFT code strained the relaxed crystal, in r²SCAN+U."], "in_general": "The cell is strained slightly along each independent direction, its atoms are relaxed, and the elastic constants are read from the stresses, in the ground state's own method and magnetic order. The moduli are Hill's means for a dense polycrystal at 0 K. They say how a perfect crystal gives at first, and nothing of when it yields or breaks. Our DFT code, VASP or ABINIT gives the forces and stresses, and our own scripts fit the constants to them. Outside our DFT code they also relax the atoms, and they correct VASP's stress for its cutoff."}, "notes": ["Our DFT code strained the relaxed crystal, in r²SCAN+U."], "values": {"bulk_modulus_in_GPa": 202, "shear_modulus_in_GPa": 105, "Young's_modulus_in_GPa": 268}, "structure": {"cell": {"a": 2.839, "b": 9.535, "c": 9.691}, "sites": [["Mg", "4c", 0, 0.1121, 0.25], ["Cr", "8f", 0, 0.367, 0.0719], ["O", "4a", 0, 0, 0], ["O", "4c", 0, 0.4617, 0.25], ["O", "8f", 0, 0.2718, 0.6142]], "relaxed_in": "r²SCAN+U (U = 1 eV on Cr)", "starting_structure": "a calculated one from the Materials Project"}, "notes_on_the_results": {"notes": ["Elastic constants in GPa (atoms relaxed under strains of about 1%, x along a and y in the plane of a and b, averaged over magnetic domains): C₁₁ = 401, C₁₂ = 109, C₁₃ = 71.0, C₂₂ = 389, C₂₃ = 145, C₃₃ = 385, C₄₄ = 134, C₅₅ = 43.6, C₆₆ = 119.", "A polycrystal, by Hill's mean: bulk modulus 202 GPa, shear modulus 105 GPa, Young's modulus 268 GPa, Poisson's ratio 0.28."]}, "run_times": {"this_calculation": ["Our DFT code, r²SCAN+U relaxation in a fixed cell for the elastic constants, 4 runs (28 atoms, 90 k-points, spin-polarised, 4 steps): 54 s to 1.9 min each on 4 vCPUs, summing to 5.8 min.", "Our DFT code, r²SCAN+U relaxation in a fixed cell for the elastic constants, 4 runs (28 atoms, 90 k-points, spin-polarised): from 26 s (5 steps) to 37 s (4 steps) on 16 vCPUs, summing to 2.2 min.", "Our DFT code, r²SCAN+U relaxation in a fixed cell for the elastic constants (28 atoms, 90 k-points, spin-polarised, 1 step): 3 s on one H100 GPU.", "Together these used 59 vCPU-minutes and 3 s of an H100."]}}